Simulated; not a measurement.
{"formula": "Rb2MgSnF6", "space_group": "Fm-3m", "property": "spin–orbit splittings at the band edges", "method": {"name": "r²SCAN with spin–orbit coupling", "program": "dft", "known_error": "In our tests on 11 semiconductors with no atom heavier than tellurium, r²SCAN's split-off energies were typically 5% under the measured ones (in Carrier and Wei, arXiv:cond-mat/0403409), while its gaps are usually too narrow, and its spin splittings have had only one test against measurement (Sakano et al., arXiv:1205.3005)."}, "notes": ["The bands, and so the gap, were made self-consistent with spin–orbit coupling, with no atom moved.", "The crystal has an inversion, which with time reversal keeps every level twofold, so no band's spins are split.", "The remaining notes are on the crystal's structure and ground state.", "The gap of a halide in r²SCAN is typically 25 to 35% too narrow, by our tests."], "values": {"r²SCAN_gap_without_the_coupling_eV": 4.66, "r²SCAN_gap_with_the_coupling_eV": 4.59, "valence_top_at": "W", "conduction_bottom_at": "L", "valence_spin_splitting_meV": 0, "valence_spin_splitting_coefficient_α_eV_Å": 0, "conduction_spin_splitting_meV": 0, "conduction_spin_splitting_coefficient_α_eV_Å": 0}, "structure": {"cell": {"a": 8.716}, "sites": [["Rb", "8c", 0.25, 0.25, 0.25], ["Mg", "4a", 0, 0, 0], ["Sn", "4b", 0.5, 0.5, 0.5], ["F", "24e", 0.229, 0, 0]], "relaxed_in": "r²SCAN", "starting_structure": "a calculated one from the Alexandria database"}, "ground_state": {"method": "r²SCAN", "program": "dft", "energy_above_hull_meV_per_atom": 78, "magnetic_order": "none"}, "notes_on_the_results": {"notes": ["Without the coupling, the conduction edge at L has three levels within 848 meV. With it, the second pair of levels there lies 781 meV higher than the first, and the third 1.06 eV higher. The closest fit to one threefold level has a split-off energy of 457 meV. That doesn't count as a value, since levels so far apart may be unrelated, and fit by chance.", "Without the coupling, the valence edge isn't a threefold level that lies clear of the other bands, so it gets no split-off energy."]}, "run_times": {"this_property": ["r²SCAN+SOC single point with band energies (10 atoms, 4×4×4 k-mesh, with a search for the band edges over many further k-points): 7 s on 16 vCPUs (Intel Xeon)."]}}